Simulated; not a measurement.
{"formula": "Ca2AgAl4Si3", "space_group": "P-4m2", "property": "orbital make-up of the electronic states", "method": {"name": "r²SCAN, with Löwdin's projections of the states", "program": "our DFT code", "known_error": "In our tests on 61 crystals, our DFT code and VASP agreed within 0.05 eV on a centre and 1 point on a share nine times in ten, but another choice of orbitals often changes a share by 10 to 60% of itself, and typically moves a centre by 0.1 eV, or by 0.3 for an early metal's d and 0.7 for a metal's p."}, "notes": ["Our DFT code projects the states on free atoms' orbitals, made orthogonal by Löwdin's method, and our own script averages over energy, so counts and shares are approximate.", "A shell's centre is the mean energy of the middle 80% of its filled states, over all its element's atoms, and its marks are the means around their 10% and 90% points. Its count includes its share of the bonds, so a formally empty shell has one too.", "Energies are from the Fermi level, and states are counted down to −12 eV, or −17 for Al 3p and Si 3p. A shell may have gaps between its marks, so its centre is a mean and needn't be a level. Weight in a distant band can pull a mark far out, and the centre too.", "Densities of states are of both spins, and are converged to about 5%, except beside narrow peaks and in dips. Those at the Fermi level are averaged over about 0.1 eV, so beside a steep edge they take in its tail.", "The rest of the states lies in shells that aren't named, such as most elements' outer s, or in no orbital, as between the atoms. Most metals' empty p shells aren't projected on, so their neighbours' counts and shares take in part of that weight.", "The empty d shell of Ca is projected on for the shares, and not for the counts.", "The d shell of Ca is wide enough to take in part of the neighbours' states, so its weight at the Fermi level can be too high."], "values": {"filled_shells": {"Ag 4d": {"electrons_per_atom": 9.7, "centre_eV": -6.13, "lower_mark_eV": -7.0, "upper_mark_eV": -4.9}, "Al 3p": {"electrons_per_atom": 2.3, "centre_eV": -4.4, "lower_mark_eV": -9.7, "upper_mark_eV": -1.0}, "Si 3p": {"electrons_per_atom": 3.2, "centre_eV": -4.03, "lower_mark_eV": -7.0, "upper_mark_eV": -1.7}}, "states_at_the_fermi_level_per_eV_per_atom": 0.42, "mean_states_per_eV_per_atom_in_ranges_from_the_fermi_level": {"−1.5 to 0 eV": 0.25, "−0.3 to 0 eV": 0.24, "0 to 0.3 eV": 0.46, "0 to 1.5 eV": 0.52}, "shares_at_the_fermi_level_percent": {"Al 3p": 32, "Ca 3d": 17, "Si 3p": 11, "Ag 4d": 2, "the rest": 39}, "states_at_the_fermi_level_per_eV_per_atom_of_its_element": {"Ca 3d": 0.36, "Ag 4d": 0.071, "Al 3p": 0.33, "Si 3p": 0.16}}, "structure": {"cell": {"a": 4.374, "c": 10.291}, "sites": [["Ca", "2g", 0, 0.5, 0.2409], ["Ag", "1a", 0, 0, 0], ["Al", "1c", 0.5, 0.5, 0.5], ["Al", "1d", 0, 0, 0.5], ["Al", "2g", 0, 0.5, 0.8699], ["Si", "1b", 0.5, 0.5, 0], ["Si", "2g", 0, 0.5, 0.6287]], "relaxed_in": "r²SCAN", "starting_structure": "a calculated one from the Alexandria database"}, "ground_state": {"method": "r²SCAN", "program": "our DFT code", "energy_above_hull_meV_per_atom": 125, "magnetic_order": "none"}, "notes_on_the_results": {"notes": ["Within 1.5 eV of the Fermi level the density of states, per eV and atom and averaged over about 0.1 eV, is highest (0.68) at +1.45 eV. Within 1.5 eV of the Fermi level it is lowest (0.13) at −0.25 eV."]}, "run_times": {"this_property": ["Our DFT code, r²SCAN single point with density of states, 2 runs (10 atoms, 256 k-points, 1,575-point k-mesh for the density of states): 12 to 13 s each on 16 vCPUs (AMD EPYC).", "Of these, the runs added for the analysis of the shells (methods run: r²SCAN) used 3.5 vCPU-minutes.", "Of these, the runs added for the analysis of the Fermi level (methods run: r²SCAN) used 3.2 vCPU-minutes.", "A calculation may also rest on runs that weren't added for it."]}}